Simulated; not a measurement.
{"formula": "Cu2CdSiTe4", "space_group": "I-42m", "property": "point defect", "of": {"defect": "Mg on Cu's site"}, "method": {"name": "HSE06 supercell at one k-point, with the atoms held where r²SCAN+rVV10 left them after a search in PBEsol, and corrected for its size", "program": "VASP 6.6.1, with our DFT code for the band gap and the permittivities, and pydefect 0.10.1 for the correction", "known_error": "Twenty donors' levels were 0.13 eV from measured ones on average, but the eight deeper than 0.1 eV were 0.3 off and the worst 1.2."}, "notes": ["Charges from +1 to −1 were calculated, in a supercell of 48 atoms whose images lie 11.3 Å apart. There, at one mean-value k-point, away from Γ, VASP relaxed six defect structures with PBEsol, and then, with r²SCAN+rVV10, the best at each charge that the defect held. A relaxation stops, often at its first step in the second functional, once it is predicted to gain under 4 meV more in the first or 8 meV in the second, and that gain is counted. One that runs out of steps may have up to 50 meV left. The size correction (after Kumagai and Oba) uses a static permittivity of 12.4 to 12.6 by axis.", "Only the nearest neighbours are listed, so longer bonds may be left out.", "A shallow level's depth isn't the hybrid's own, since the model takes its mass and permittivity from the study in r²SCAN.", "The remaining notes are on the crystal's structure and ground state.", "r²SCAN+rVV10 puts Cu's and Ag's filled d levels too high, so such a compound's gap is typically 0.6 to 1.1 eV too narrow, and can close.", "With spin–orbit coupling a gap in r²SCAN+rVV10 is usually too narrow, so it needn't be nearer the real one than the gap without."], "caution": "Some of these results are doubtful; see the notes after them.", "structure": {"cell": {"a": 6.116, "c": 11.785}, "sites": [["Cu", "4d", 0, 0.5, 0.25], ["Cd", "2a", 0, 0, 0], ["Si", "2b", 0, 0, 0.5], ["Te", "8i", 0.2299, 0.2299, 0.3652]], "relaxed_in": "r²SCAN+rVV10", "starting_structure": "a calculated one from the Materials Project"}, "values": {"host_band_gap_eV": 1.29, "stable_charges": [1, 0], "transition_levels": [{"charges": "+1/0", "above_valence_band_eV": 1.27, "below_conduction_band_eV": 0.02, "kind": "shallow donor"}]}, "ground_state": {"method": "r²SCAN+rVV10", "program": "our DFT code", "energy_above_hull_meV_per_atom": 8, "magnetic_order": "none"}, "notes_on_the_results": {"notes": ["VASP then ran HSE06 on two of the defect's structures and on the perfect cell, with the atoms held. Those are the states that were stable in r²SCAN or might become so, and the hybrid hasn't tested any other charge. The valence-band top is the perfect cell's highest level, moved by r²SCAN's step from its k-point to the true top, and the gap of 1.3 eV is HSE06's by our DFT code. These values leave out spin–orbit coupling, which narrows the ground state's gap by 0.17 eV.", "As the Fermi level rises through the gap, the defect's charge goes from +1 to 0. (+1/0) is shallow: no deeper state of its electron was found, and a hydrogen-like model with a calculated band mass of 0.23 free-electron masses binds it by roughly 0.02 eV. No negative state was found to be stable in the gap.", "Counting from the valence-band top, the study from r²SCAN+rVV10's energies, in the same gap, has (+1/0) shallow, about 0.02 eV from the conduction-band bottom by a hydrogen-like model.", "At a charge of +1, it has 4 Te at 2.74 Å, where Cu had 4 Te at 2.56 Å.", "At a charge of −1 the extra electrons spread widely from each of the search's usual starting structures that settled in PBEsol, whose conduction band lies too low. So two distorted starting structures were relaxed again at a k-point where that band lies 0.17 eV higher. None gave a settled structure with those electrons localised in the gap. A DX centre isn't ruled out."]}, "run_times": {"this_property": ["Our DFT code, r²SCAN single point, 2 runs (8 atoms): 11 s (75 k-points) and 17 s (200 k-points) on 4 vCPUs (Intel Xeon).", "Our DFT code, r²SCAN single point with band energies, 3 runs (8 atoms, 5×5×5 k-mesh): from 7 s (bands at 4 k-points) to 17 s (bands at 70 k-points) on 4 vCPUs (AMD EPYC), summing to 32 s.", "Our DFT code, HSE06 single point with band energies (8 atoms, 75 k-points, bands at 3 k-points): 75 s on 16 vCPUs (Intel Xeon).", "Our DFT code, r²SCAN DFPT Γ-point phonons, permittivity and Born charges with their ground state (8 atoms, 200 k-points, further k-points of its own for the field's response): 4.3 min on 4 vCPUs (Intel Xeon 6975P-C).", "pydefect, finite-size charge corrections, 8 runs: 2 to 3 s each on 4 vCPUs (AMD EPYC), summing to 17 s.", "Its runs, timed or not, include those on the perfect crystal, and the semilocal search for the defect's structures."]}}